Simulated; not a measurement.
{"formula": "CdInPS", "space_group": "R3m", "property": "point defect", "of": {"defect": "Cd vacancy"}, "method": {"name": "DD-RSH-CAM supercell at one k-point, with the atoms held where r²SCAN+rVV10 left them after a search in PBEsol, and corrected for its size", "program": "VASP 6.6.1, with our DFT code for the band gap and the permittivities, and pydefect 0.10.1 for the correction"}, "notes": ["Charges from +2 to −2 were calculated, in a supercell of 48 atoms whose images lie 11.0 Å apart. There, at one mean-value k-point, away from Γ, VASP relaxed 23 defect structures with PBEsol, and then, with r²SCAN+rVV10, the best at each charge that the defect held. A relaxation stops, often at its first step in the second functional, once it is predicted to gain under 4 meV more in the first or 8 meV in the second, and that gain is counted. One that runs out of steps may have up to 50 meV left. The size correction (after Kumagai and Oba) uses a static permittivity of 10.6 to 10.8 by axis.", "At a charge of 0 or above, the vacancy's holes can bond the anions around it in many ways. So further starting structures brought those anions together, or moved one towards the empty site. The most promising new structures, if any, were also relaxed in r²SCAN+rVV10, and count where it finds them clearly lower. A still lower one isn't ruled out.", "The remaining notes are on the crystal's structure and ground state.", "The gap in r²SCAN+rVV10 is typically 20 to 30% too narrow, by our tests."], "caution": "Some of these results are doubtful; see the notes after them.", "values": {"host_band_gap_eV": 1.78, "stable_charges": [2, -1, -2], "further_charges_may_be_stable": true, "transition_levels": [{"charges": "+2/-1", "above_valence_band_eV": null, "below_conduction_band_eV": null}, {"charges": "-1/-2", "above_valence_band_eV": 1.06, "below_conduction_band_eV": 0.72}]}, "structure": {"cell": {"a": 4.148, "c": 20.371}, "sites": [["Cd", "3a", 0, 0, 0], ["In", "3a", 0, 0, 0.4966], ["P", "3a", 0, 0, 0.1242], ["S", "3a", 0, 0, 0.6208]], "relaxed_in": "r²SCAN+rVV10", "starting_structure": "a calculated one, made by putting other elements into a structure from the Materials Project or the Crystallography Open Database and relaxing it with the learned potential PET-OMat"}, "ground_state": {"method": "r²SCAN+rVV10", "program": "our DFT code", "energy_above_hull_meV_per_atom": 12, "magnetic_order": "none"}, "notes_on_the_results": {"notes": ["VASP then ran DD-RSH-CAM on five of the defect's structures and on the perfect cell, with the atoms held. Those are the states that were stable in r²SCAN or might become so. The valence-band top is the perfect cell's highest level, moved by r²SCAN's step from its k-point to the true top, and the gap of 1.8 eV is DD-RSH-CAM's by our DFT code. DD-RSH-CAM's share of exact exchange falls from 100% at short range to 14% at long range, which is the inverse of the crystal's electronic permittivity, and is half way between at 0.4 Å.", "A hybrid can put a charge's structures and spins in another order than r²SCAN+rVV10 does, and tends to favour bonds between anions. So any other one that r²SCAN+rVV10 had relaxed was to be repeated too, if by r²SCAN+rVV10's differences of energy it would come within 0.2 eV of being stable in DD-RSH-CAM, within 0.5 eV at a charge that DD-RSH-CAM hadn't yet run, or within 0.8 eV where it has more such bonds than r²SCAN+rVV10's choice. That added one run, at a charge of +1, but that changes none of the stable states. One further state at a charge of +1 was left out, since r²SCAN+rVV10 holds its carriers only loosely. It may be stable all the same.", "As the Fermi level rises through the gap, the defect's charge goes from +2 to −1, then −2. (−1/−2) lies 1.06 eV above the valence-band top and 0.72 eV below the conduction-band bottom.", "At a charge of −2, its nearest P (at first 2.53 Å away) moves about 0.35 Å inwards, and its 3 nearest S (at first 2.57 Å away) move about 0.15 Å inwards. At a charge of −1, with one unpaired electron and 75% of the atoms' spin on one P, its nearest P (at first 2.53 Å away) moves about 0.2 Å outwards, and its 3 nearest S (at first 2.57 Å away) move about 0.2 Å inwards. At a charge of +2, one P atom nearby moves 2.7 Å, into the empty site, and then has 3 S at 2.18 Å.", "With self-interaction taken out, the study in r²SCAN traps a hole 0.98 eV from the valence-band top, at a charge of −1. Methods can differ by half an eV or more on such a carrier, even on one structure.", "At a charge of +2 it has in effect become P on Cd's site beside a vacancy of P. No barrier to that change was calculated, so a plain vacancy may persist, with other levels. Only the nearest neighbours are listed, so longer bonds may be left out.", "Separate calculations, on this crystal or similar ones, suggest that, at a charge of +2, the vacancy may have a lower structure than this search found. So the values that this is estimated to change most aren't given, and others may be off by some tenths of an eV. The other values and notes are for the structures that were found, which may persist behind a barrier that wasn't calculated."], "on_the_method": {"known_error": "This sort of defect wasn't checked systematically, but donors' levels deeper than 0.1 eV were 0.4 eV from measured ones on average, and anion vacancies' 0.2 eV."}}, "run_times": {"this_property": ["Our DFT code, r²SCAN DFPT permittivity and Born charges with their ground state (4 atoms, 256 k-points, 864-point k-mesh for the density and further k-points of its own for the field's response): 66 s on 4 vCPUs (AMD EPYC).", "Our DFT code, RPA@r²SCAN dielectric matrix at one q-point with its ground state (4 atoms, 4 k-points, 908 empty bands, 150 eV screening cutoff): 6 s on 16 vCPUs (AMD EPYC).", "Our DFT code, DD-RSH-CAM single point (4 atoms, 196 k-points): 31 s on 16 vCPUs (AMD EPYC).", "Our DFT code, r²SCAN single point, 2 runs (4 atoms): 5 s (108 k-points) and 9 s (392 k-points) on 4 vCPUs (AMD EPYC).", "Our DFT code, r²SCAN single point with band energies, 2 runs (4 atoms, 108 k-points): 5 s (bands at 3 k-points) and 8 s (bands at 68 k-points) on 4 vCPUs (AMD EPYC).", "Our DFT code, HSE06 single point (4 atoms, 196 k-points): 12 s on 16 vCPUs (AMD EPYC).", "Our DFT code, r²SCAN single point with band energies (4 atoms, 196 k-points, bands at 4 k-points): 5 s on 4 vCPUs (AMD EPYC 9R45).", "Our DFT code, r²SCAN DFPT Γ-point phonons, permittivity and Born charges with their ground state (4 atoms, 256 k-points, 864-point k-mesh for the density and further k-points of its own for the field's response): 62 s on 4 vCPUs (Intel Xeon 6975P-C).", "pydefect, finite-size charge corrections, 34 runs: 2 to 4 s each on 4 vCPUs (AMD EPYC), summing to 99 s.", "Its runs, timed or not, include those on the perfect crystal, and the semilocal search for the defect's structures."]}}